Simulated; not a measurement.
{"formula": "WMo3Se4S4", "space_group": "P3m1", "property": "lattice thermal conductivity", "of": {"temperature_K": 300}, "method": {"name": "the phonons' Boltzmann equation with three-phonon, four-phonon and isotope scattering, and wave-like tunnelling between branches, on forces from r²SCAN+rVV10", "program": "The DFT code, phono3py 4.13 and FourPhonon 1.3, with our own scripts for the force constants", "known_error": "In our test of r²SCAN+rVV10 near 300 K on 14 crystals of layers or chains, and none of molecules, it was typically a factor of 1.4 from the measured value, and mostly too high."}, "notes": ["W and Mo are ordered here on sites with like surroundings, over which a real sample may mix them at random. The conductivity is the ordered model's. Scattering by disorder is left out, so the disordered alloy's may be several times lower, above all where it mixes unlike masses.", "The conductivity is a mean over directions, for the perfect lattice as it is at 0 K, whether or not that survives to this temperature.", "The force constants were fitted to the forces in 118 randomly displaced supercells, with Born charges found by perturbation theory with r²SCAN.", "Across weak bonds the value is the least sure: in three layered crystals, other random supercells moved it by 11 to 24%, and the ratio of the best direction to the worst by up to 37%.", "The strongest bonds set the cubic forces' share, which says little of a loosely held atom.", "The carriers' medians are weighted by the heat that each mode carries, and that of the free path needn't be the product of the other two. These medians follow whichever modes still carry the heat, so more scattering can raise them.", "The carriers' speed along a direction is only its part that way, and the figures that name no direction are of the mean.", "Branches are counted from the lowest at each wavevector.", "The phonons' mesh has 675 wavevectors, and a listed mode's share of the heat is that of all its equivalent wavevectors together. The modes nearest Γ also stand for the longer waves that the mesh misses, so their shares, and those of the lowest frequencies, depend on the mesh.", "The grains' walls are taken to scatter every phonon. The values by axis within one grain include tunnelling.", "An element's sites are numbered in the order in which the structure lists them.", "Wavevectors q are in the reciprocal axes of the conventional cell.", "The values leave out spin–orbit coupling.", "The remaining notes are on the crystal's structure and ground state.", "With spin–orbit coupling a gap in r²SCAN+rVV10 is usually too narrow, so it needn't be nearer the real one than the gap without."], "caution": "Some of these results are doubtful; see the notes after them.", "values": {"conductivity_W_per_m_K": 47, "conductivity_by_axis_W_per_m_K": {"a": 69, "b": 69, "c": 1.0}, "isotopically_pure_conductivity_W_per_m_K": 54, "conductivity_in_100_nm_grains_W_per_m_K": 20, "conductivity_by_axis_within_one_100_nm_grain_W_per_m_K": {"a": 30, "b": 30, "c": 0.3}, "frequency_below_which_heat_is_carried_in_100_nm_grains_cm-1": {"50%": 106, "90%": 169}, "percent_of_heat_by_the_lowest_three_branches_in_100_nm_grains": 22, "lattice_thermal_diffusivity_mm2_per_s": 25, "isochoric_heat_capacity_MJ_per_m3_K": 1.89, "heat_carriers": {"median_free_path_nm": 140, "median_speed_km_per_s": 3.2, "median_lifetime_ps": 34, "percent_of_heat_capacity_that_carries_half_the_heat": 4.6}, "heat_carriers_along_the_best_direction": {"median_speed_km_per_s": 2.8, "median_lifetime_ps": 34, "percent_of_heat_capacity_that_carries_half_the_heat": 2.7}, "heat_carriers_along_the_worst_direction": {"median_speed_km_per_s": 1.4, "median_lifetime_ps": 120, "percent_of_heat_capacity_that_carries_half_the_heat": 0.04}, "frequency_below_which_heat_is_carried_cm-1": {"50%": 90, "90%": 151}, "percent_of_heat_by_frequency_cm-1": {"0 to 20": 2, "20 to 40": 7, "40 to 60": 17, "60 to 80": 14, "80 to 100": 17, "100 to 120": 17, "120 to 140": 12, "140 to 160": 6, "160 to 180": 3, "over 180": 4}, "percent_of_heat_by_branch": {"1": 8, "2": 8, "3": 7, "4": 7, "5": 7, "6": 7, "7 to 36": 56}, "modes_that_carry_the_most_heat": [{"branch": 8, "at": "q = (1/15, 0, 0)", "equivalent_wavevectors": 6, "frequency_cm-1": 41, "speed_km_per_s": 4.3, "lifetime_ps": 75, "percent_of_heat": 1.2}, {"branch": 9, "at": "q = (1/15, 1/15, 1/3)", "equivalent_wavevectors": 12, "frequency_cm-1": 67, "speed_km_per_s": 4.1, "lifetime_ps": 62, "percent_of_heat": 1.1}, {"branch": 11, "at": "q = (1/15, 1/15, 1/3)", "equivalent_wavevectors": 12, "frequency_cm-1": 88, "speed_km_per_s": 5.7, "lifetime_ps": 39, "percent_of_heat": 1.1}, {"branch": 1, "at": "q = (1/15, 0, 0)", "equivalent_wavevectors": 6, "frequency_cm-1": 15, "speed_km_per_s": 2.1, "lifetime_ps": 180, "percent_of_heat": 1.1}, {"branch": 12, "at": "q = (1/15, 1/15, 1/3)", "equivalent_wavevectors": 12, "frequency_cm-1": 90, "speed_km_per_s": 5.5, "lifetime_ps": 35, "percent_of_heat": 1.0}, {"branch": 8, "at": "q = (1/15, 0, 1/3)", "equivalent_wavevectors": 6, "frequency_cm-1": 41, "speed_km_per_s": 4.3, "lifetime_ps": 75, "percent_of_heat": 0.9}, {"branch": 8, "at": "q = (0, 1/15, 1/3)", "equivalent_wavevectors": 6, "frequency_cm-1": 41, "speed_km_per_s": 4.2, "lifetime_ps": 74, "percent_of_heat": 0.9}, {"branch": 2, "at": "q = (1/15, 0, 0)", "equivalent_wavevectors": 6, "frequency_cm-1": 27, "speed_km_per_s": 3.2, "lifetime_ps": 110, "percent_of_heat": 0.8}], "heat_capacity_weighted_anharmonic_linewidth_percent_of_frequency": 0.22, "cubic_forces_at_classical_thermal_displacements_percent_of_harmonic": 12, "four_phonon_percent_of_heat_carrying_phonons_scattering": 2, "tunnelling_percent_of_conductivity": 0}, "structure": {"cell": {"a": 3.236, "c": 25.564}, "sites": [["W", "1a", 0, 0, 0], ["Mo", "1a", 0, 0, 0.4912], ["Mo", "1b", "1/3", "2/3", 0.25], ["Mo", "1b", "1/3", "2/3", 0.7409], ["Se", "1a", 0, 0, 0.6751], ["Se", "1a", 0, 0, 0.8067], ["Se", "1b", "1/3", "2/3", 0.0661], ["Se", "1b", "1/3", "2/3", 0.9339], ["S", "1a", 0, 0, 0.1899], ["S", "1a", 0, 0, 0.3101], ["S", "1b", "1/3", "2/3", 0.4311], ["S", "1b", "1/3", "2/3", 0.5513]], "relaxed_in": "r²SCAN+rVV10", "starting_structure": "a calculated one from the Alexandria database"}, "ground_state": {"method": "r²SCAN+rVV10", "program": "dft", "energy_above_hull_meV_per_atom": 29, "magnetic_order": "none"}, "notes_on_the_results": {"notes": ["The conductivity would be 2% higher without four-phonon scattering, and 19% lower in the relaxation-time approximation.", "Our own correction for the longest sound waves, which phono3py's mesh samples poorly, gives 4% of the conductivity.", "By the fitted force constants, the lowest optical mode at Γ is 17 cm⁻¹, moving the atoms mostly perpendicular to c, with 37% of its kinetic energy on Se (12% on Se3 and 12% on Se4), 28% on W, 24% on Mo (16% on Mo1) and 11% on S; and the lowest mode of the waves that double the cell, at A, is 9 cm⁻¹, moving the atoms mostly perpendicular to c, with 47% of its kinetic energy on Se (14% on Se4 and 14% on Se3), 32% on W and 17% on Mo (12% on Mo3). Under 40 cm⁻¹ the fit can be off by tens of cm⁻¹, and can hide a weak instability. A mode can be low because its atoms are heavy, so these shares needn't show which atom is held most loosely.", "In its harmonic spectrum, by frozen waves, a mode at Γ or on the zone's boundary is too soft, beside the calculation's noise, to be sure of its frequency or that it's real.", "The remaining notes are on the crystal's structure and ground state.", "Another structure of this formula, one from the Materials Project in space group P3m1 too but with its atoms arranged differently, lies 15 meV per atom below the crystal.", "At its size, the gap in r²SCAN+rVV10 is typically 20 to 40% too narrow, by our tests, and can be under half the real one."]}, "run_times": {"this_property": ["Drawing of randomly displaced supercells: 2 s on 4 vCPUs (AMD EPYC).", "r²SCAN+rVV10 single point, 122 runs: from 6 s (36 atoms, 10 k-points) to 57 s (60 atoms, 12 k-points) on 16 vCPUs, summing to 37 min.", "r²SCAN DFPT permittivity and Born charges with their ground state (12 atoms, 225 k-points, further k-points of its own for the field's response): 58 s on 16 vCPUs (Intel Xeon).", "phono3py and FourPhonon, phonon Boltzmann transport with three-phonon scattering and randomly sampled four-phonon processes, after a fit of force constants to given forces (12 atoms, 675 three-phonon q-points): 5.1 min on 16 vCPUs (AMD EPYC).", "Together these used 12 vCPU-hours."]}}